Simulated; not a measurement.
{"formula": "Sr6As3F", "space_group": "Cmc2_1", "property": "electric field gradients and quadrupole couplings", "method": {"name": "r²SCAN+rVV10", "program": "dft", "known_error": "In our tests on 74 crystals, none a known magnet or with a U, 83 quadrupole couplings lay typically 10% from the measured ones, but small ones can be far off, and in four salts with nearly degenerate d orbitals Fe's Mössbauer splittings were mostly 1.6 to 3 times too large."}, "notes": ["The gradients are for atoms at rest. Vzz is the tensor's principal value of largest size. A coupling is the size of eQVzz/h, for the isotope's tabulated quadrupole moment Q (Stone, IAEA, INDC(NDS)-0833, 2021). A site's number counts its element's sites in the structure's order.", "The gradients are those of the magnetic state, whose order, uneven filling of the orbitals or slight distortion can give a site a gradient or an asymmetry that the structure's symmetry forbids. Where it makes a site's atoms differ, the largest is given. An NQR line leaves out the hyperfine field of that order, which would split it.", "The remaining notes are on the crystal's structure and ground state.", "r²SCAN+rVV10 can give a metal moments that are too large, or that the real one lacks, and can choose the wrong order."], "caution": "Some of these results are doubtful; see the notes after them.", "values": {"sites": {"Sr1": {"Vzz_1e21_V_per_m2": 5.96, "asymmetry": 0.41, "isotope": "87Sr", "quadrupole_coupling_size_MHz": 44.0, "highest_NQR_line_MHz": 7.23}, "Sr2": {"Vzz_1e21_V_per_m2": 3.43, "asymmetry": 0.95, "isotope": "87Sr", "quadrupole_coupling_size_MHz": 25.3, "highest_NQR_line_MHz": 3.89}, "Sr3": {"Vzz_1e21_V_per_m2": -4.64, "asymmetry": 0.43, "isotope": "87Sr", "quadrupole_coupling_size_MHz": 34.2, "highest_NQR_line_MHz": 5.62}, "Sr4": {"Vzz_1e21_V_per_m2": -3.24, "asymmetry": 0.41, "isotope": "87Sr", "quadrupole_coupling_size_MHz": 23.9, "highest_NQR_line_MHz": 3.93}, "As1": {"Vzz_1e21_V_per_m2": -4.13, "asymmetry": 0.27, "Vzz_axis": "at 41° to its shortest bond (to Sr)", "isotope": "75As", "quadrupole_coupling_size_MHz": 31.0, "highest_NQR_line_MHz": 15.7}, "As2": {"Vzz_1e21_V_per_m2": 5.04, "asymmetry": 0.89, "Vzz_axis": "towards a neighbouring Sr", "isotope": "75As", "quadrupole_coupling_size_MHz": 37.9, "highest_NQR_line_MHz": 21.3}, "F": {"Vzz_1e21_V_per_m2": -0.39, "asymmetry": 0.34}}}, "structure": {"cell": {"a": 12.051, "b": 15.012, "c": 7.275}, "sites": [["Sr", "4a", 0, 0.0427, 0], ["Sr", "4a", 0, 0.2213, 0.4839], ["Sr", "8b", 0.1593, 0.2687, 0.9783], ["Sr", "8b", 0.1626, 0.4783, 0.4718], ["As", "4a", 0, 0.3875, 0.7532], ["As", "8b", 0.1752, 0.107, 0.6952], ["F", "4a", 0, 0.1937, 0.135]], "relaxed_in": "r²SCAN+rVV10", "starting_structure": "a calculated one from the Alexandria database"}, "ground_state": {"method": "r²SCAN+rVV10", "program": "dft", "energy_above_hull_meV_per_atom": 113, "magnetic_order": "ferromagnetic", "kind_of_order_is_decided_in_this_method": false}, "notes_on_the_results": {"notes": ["By Löwdin's projections, As1's p orbital along the axis of Vzz holds 1.39 electrons, and the two across it 1.35 each on average; As2's p orbital along the axis of Vzz holds 1.33 electrons, and the two across it 1.38 each on average. These counts move charge from anions to cations, so they compare only between sites with like neighbours, and to about 0.03 electron. In our tests an imbalance of under 0.2 electron followed the gradient poorly.", "At Sr1, Sr2, Sr3, Sr4 and F, a coarser mesh of k-points may change the gradient by up to a quarter, or by 0.04 × 10²¹ V/m² where it is small.", "Where the asymmetry is near 1, Vzz's sign and axis say little.", "The remaining notes are on the crystal's structure and ground state.", "The magnetic order is undecided, since the lowest states are too close to rank with confidence."]}, "run_times": {"this_property": ["r²SCAN+rVV10 single point with electric field gradients, 2 runs (20 atoms, spin-polarised): 3.7 min (128 k-points) and 6.3 min (288 k-points) on 16 vCPUs (Intel Xeon).", "r²SCAN+rVV10 single point (20 atoms, 128 k-points, spin-polarised): 1.7 min on 16 vCPUs (AMD EPYC).", "Together these used 3.1 vCPU-hours."]}}